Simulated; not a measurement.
{"material": "ZrO2 with Gd on 6.25% of the cation sites and Ta on 6.25% of the cation sites, stress-free", "series": ["Fluorite oxides with 2 Gd on cation sites and 2 Ta on cation sites, in a cell of 32 formula units, stress-free: the host changes", "ZrO2 with 2 X on cation sites and 2 Ta on cation sites, in a cell of 32 formula units, stress-free: the element X changes", "ZrO2 with n Gd on cation sites and n Ta on cation sites, in a cell of 32 formula units, stress-free: the number n changes"], "method": "Plane-wave PAW DFT in our DFT code, with static nuclei, in a neutral periodic cell of 32 formula units, Zr28Gd2Ta2O64. Structures were searched with the learned potential PET-MAD, which also proposed the steps, and relaxed on r²SCAN+rVV10's forces at the k-point (¼, ¼, ¼). Values in r²SCAN, PBEsol and LDA are each relaxed again in that functional, on its own lattice, and HSE06's are single points on the r²SCAN+rVV10 structures. Energies, gaps and charges are taken on four k-points that include Γ, after a search for lower electronic states, which also tries spin in the main method, and in the others if the gap is narrow. A gap is between the last filled and the first empty level there, a defect's included. The smooth cutoff is centred at 570 eV, or 510 eV in HSE06. The cell's edges are free and its angles held, but for the monoclinic phase's own. The polar phase's long axis is a, its polar and spacer layers alternate along b, and its polar axis is c. Space groups are those of the pure oxides. Each phase was tested for a plateau by relaxing its atoms further, towards 0.001 eV/Å, and then its cell if they moved, and any fall of over 0.5 meV per formula unit was kept. The cations are in one fixed quasi-random arrangement. The 4f shell of Gd is held in the core. Coordinations are Hoppe's effective ones, with their weighted bond lengths. The search for the tetragonal phase leans against forms in which Hf and Zr lose their eighth bond, and of two searches for a sevenfold phase, one that keeps it whole is preferred to one that half collapses. Two cells' levels are lined up by the mean electrostatic potential at their O atoms. There is no vibrational, surface or interface energy.", "known_errors": ["The checks against measurements give mean differences, for r²SCAN+rVV10 unless another method is named. Our marks were set beforehand. A value's is in brackets, and changes between compositions or stresses have to be within 50% of their size, with 80% going the right way.", "The polar phase's lattice constants, against measured ones of HfO2 with Ce, Y or Zr and of ZrO2: 0.6% off on 16 values (mark 1%). This met our marks.", "The HSE06 gap, against a film of Hf0.5Zr0.5O2: 6% too high on 1 value (mark 10%). This met our marks.", "The tetragonal phase's energy over the monoclinic's at 0 K, against the heats of that change in hot HfO2 and ZrO2: 28% too high on 2 values (mark 30%); the change is 98% off. This missed our marks.", "Whether the dopants with which one lab found a high remanent polarisation (Y, La, Sr, Ba, Nd, Sm and Er) favour polar over monoclinic HfO2, at 6.25%, more than those with a low one (Al, Ga, In, Mg, Co and Ni): 42 of 42 pairs go the right way. This met our marks. The order within either group wasn't tested.", "Which way HfO2's phases move with more Y, Sr, Ba, Mg or Ce, against experiment: 5 of 6 go the right way. This met our marks. The wrong one is Mg's.", "Other dopants weren't checked, nor the effects of vacancies or strain.", "VASP's r²SCAN+rVV10 differs by 6% on 23 energies (of 36 meV per formula unit on average).", "In undoped crystals, on 33 energies (of 47 meV per formula unit on average), the differences from the RPA are 6% for r²SCAN+rVV10, 33% for r²SCAN, 13% for PBEsol, 35% for LDA and 50% for HSE06.", "A doped cell's stress-free phases are searched twice, the second time harder. So a lower form may remain.", "Another quasi-random arrangement of the dopants changed 84 energies between phases by 24% on average, and 28 meV per formula unit at most."], "energy_over_the_polar_phase_meV_per_formula_unit": {"monoclinic (P2₁/c)": {"r²SCAN+rVV10": -25.8, "r²SCAN": -41.5, "PBEsol": -44.5, "LDA": -31.4, "HSE06": -52.5, "methods_agree_on_the_sign": "yes"}, "antipolar orthorhombic (Pbca)": {"r²SCAN+rVV10": -14.5, "r²SCAN": -10.4, "PBEsol": -11.7, "LDA": -13.9, "HSE06": -7.8, "methods_agree_on_the_sign": "yes"}, "tetragonal (P4₂/nmc)": {"r²SCAN+rVV10": 14.1, "r²SCAN": 16.4, "PBEsol": 14.9, "LDA": 0.5, "HSE06": 18.2, "methods_agree_on_the_sign": "too close to tell"}}, "lowest_of_these": {"r²SCAN+rVV10": "monoclinic", "r²SCAN": "monoclinic", "PBEsol": "monoclinic", "LDA": "monoclinic", "HSE06": "monoclinic"}, "r²SCAN+rVV10_over_the_polar_phase_in_two_other_quasi_random_arrangements_searched_once_meV_per_formula_unit": [{"monoclinic": -30.4, "antipolar": -14.8, "tetragonal": 9.0}, {"monoclinic": -27.0, "antipolar": -14.2, "tetragonal": 23.6}], "changes": {"from": "ZrO2, stress-free", "the monoclinic (P2₁/c) phase's energy over the polar phase's, in meV per formula unit": {"r²SCAN+rVV10": 8.4, "r²SCAN": 8.9, "PBEsol": 8.2, "LDA": 8.1, "HSE06": 10.2, "methods_agree_on_the_sign": "yes"}, "the antipolar orthorhombic (Pbca) phase's energy over the polar phase's, in meV per formula unit": {"r²SCAN+rVV10": -0.7, "r²SCAN": -0.4, "PBEsol": -0.5, "LDA": -0.7, "HSE06": -0.4, "methods_agree_on_the_sign": "too close to tell"}, "the tetragonal (P4₂/nmc) phase's energy over the polar phase's, in meV per formula unit": {"r²SCAN+rVV10": -12.7, "r²SCAN": -14.0, "PBEsol": -11.1, "LDA": -9.6, "HSE06": -13.5, "methods_agree_on_the_sign": "yes"}, "the polar phase's gap, in eV": {"r²SCAN+rVV10": -0.25, "r²SCAN": -0.24, "PBEsol": -0.23, "LDA": -0.25, "HSE06": -0.25, "methods_agree_on_the_sign": "yes"}, "the polar phase's last filled and first empty levels, in eV": {"HSE06": [0.02, -0.23]}}, "phases": {"polar orthorhombic (Pca2₁)": {"search": "PET-MAD relaxed 51 starts, of which 51 kept this phase, and r²SCAN+rVV10 refined 2.", "r²SCAN+rVV10": {"a_b_c_A": [5.279, 5.075, 5.096], "volume_per_cation_site_A3": 34.13, "by_element": {"Gd": {"coordination": 6.8, "bond_A": 2.292, "bader_charge_e": 2.21}, "Zr": {"coordination": 6.7, "bond_A": 2.147, "bader_charge_e": 2.69}, "Ta": {"coordination": 6.5, "bond_A": 2.044, "bader_charge_e": 3.04}, "O": {"coordination": 3.3, "bond_A": 2.142, "bader_charge_e": -1.34}}, "mean_anion_shifts_from_fluorite_A": {"tetragonal_along_a": 0.357, "polar_along_c": 0.286, "antipolar_along_c": 0.278}, "rms_shift_from_the_pure_phase_A": 0.08}, "r²SCAN": {"a_b_c_A": [5.295, 5.087, 5.111]}, "PBEsol": {"a_b_c_A": [5.265, 5.065, 5.084]}, "LDA": {"a_b_c_A": [5.22, 5.03, 5.044]}, "gap_eV": {"r²SCAN+rVV10": 4.15, "r²SCAN": 4.16, "PBEsol": 3.64, "LDA": 3.65, "HSE06": 5.27}}, "monoclinic (P2₁/c)": {"search": "PET-MAD relaxed 51 starts, of which 51 kept this phase, and r²SCAN+rVV10 refined 2.", "r²SCAN+rVV10": {"a_b_c_A": [5.291, 5.136, 5.246], "angles_deg": [90.0, 90.0, 99.0], "volume_per_cation_site_A3": 35.21, "by_element": {"Gd": {"coordination": 6.8, "bond_A": 2.282, "bader_charge_e": 2.19}, "Zr": {"coordination": 6.7, "bond_A": 2.143, "bader_charge_e": 2.68}, "Ta": {"coordination": 6.6, "bond_A": 2.046, "bader_charge_e": 3.03}, "O": {"coordination": 3.4, "bond_A": 2.141, "bader_charge_e": -1.34}}}, "r²SCAN": {"a_b_c_A": [5.34, 5.164, 5.237], "angles_deg": [90.0, 90.0, 99.3]}, "PBEsol": {"a_b_c_A": [5.303, 5.139, 5.223], "angles_deg": [90.0, 90.0, 99.5]}, "LDA": {"a_b_c_A": [5.243, 5.094, 5.195], "angles_deg": [90.0, 90.0, 99.4]}, "gap_eV": {"r²SCAN+rVV10": 4.03, "r²SCAN": 4.01, "PBEsol": 3.48, "LDA": 3.5, "HSE06": 5.11}, "last_filled_and_first_empty_levels'_shifts_from_the_polar_phase_eV": {"HSE06": [-0.02, -0.18]}}, "antipolar orthorhombic (Pbca)": {"search": "PET-MAD relaxed 51 starts, of which 51 kept this phase, and r²SCAN+rVV10 refined 2.", "r²SCAN+rVV10": {"a_b_c_A": [5.266, 5.047, 5.096], "volume_per_cation_site_A3": 33.86, "by_element": {"Gd": {"coordination": 6.8, "bond_A": 2.295, "bader_charge_e": 2.21}, "Zr": {"coordination": 6.8, "bond_A": 2.15, "bader_charge_e": 2.69}, "Ta": {"coordination": 6.8, "bond_A": 2.053, "bader_charge_e": 3.04}, "O": {"coordination": 3.4, "bond_A": 2.145, "bader_charge_e": -1.34}}}, "r²SCAN": {"a_b_c_A": [5.275, 5.06, 5.111]}, "PBEsol": {"a_b_c_A": [5.254, 5.037, 5.085]}, "LDA": {"a_b_c_A": [5.216, 5.0, 5.043]}, "gap_eV": {"r²SCAN+rVV10": 4.12, "r²SCAN": 4.1, "PBEsol": 3.6, "LDA": 3.62, "HSE06": 5.23}, "last_filled_and_first_empty_levels'_shifts_from_the_polar_phase_eV": {"HSE06": [-0.11, -0.16]}}, "tetragonal (P4₂/nmc)": {"search": "PET-MAD relaxed 51 starts, of which 51 kept this phase, and r²SCAN+rVV10 refined 4.", "r²SCAN+rVV10": {"a_b_c_A": [5.212, 5.107, 5.095], "volume_per_cation_site_A3": 33.9, "by_element": {"Gd": {"coordination": 7.8, "bond_A": 2.337, "bader_charge_e": 2.23}, "Zr": {"coordination": 6.6, "bond_A": 2.153, "bader_charge_e": 2.7}, "Ta": {"coordination": 4.8, "bond_A": 1.957, "bader_charge_e": 3.0}, "O": {"coordination": 3.2, "bond_A": 2.146, "bader_charge_e": -1.34}}, "rms_shift_from_the_pure_phase_A": 0.14, "share_of_Hf_and_Zr_with_eight_bonds_of_those_that_vacancies_allow": 1}, "r²SCAN": {"a_b_c_A": [5.245, 5.115, 5.107]}, "PBEsol": {"a_b_c_A": [5.187, 5.096, 5.081]}, "LDA": {"a_b_c_A": [5.109, 5.067, 5.041]}, "gap_eV": {"r²SCAN+rVV10": 4.36, "r²SCAN": 4.4, "PBEsol": 3.85, "LDA": 3.8, "HSE06": 5.5}, "last_filled_and_first_empty_levels'_shifts_from_the_polar_phase_eV": {"HSE06": [-0.15, 0.07]}}, "non-polar orthorhombic (Pbcn)": {"search": "PET-MAD relaxed 51 starts, of which 50 kept this phase, and r²SCAN+rVV10 refined 2.", "not_found": "In r²SCAN+rVV10 it relaxed to a structure nearer to the tetragonal phase. It ended 0.14 Å rms from the pure tetragonal phase, with 0 atoms over 0.7 Å from its sites, and 8% of the way to the polar phase. That end lies at +14.1 meV per formula unit from the polar phase."}}, "r²SCAN+rVV10_structure_of_the_polar_phase": {"cell_A": [[10.558, 0.0, 0.0], [0.0, 10.15, 0.0], [0.0, 0.0, 10.192]], "fractional_positions": {"Gd": "0.0114 0.0069 0.0011; 0.5116 0.5039 0.5000", "Zr": "0.0163 0.0083 0.5006; 0.9854 0.2432 0.2521; 0.9863 0.2417 0.7494; 0.0145 0.5087 0.0001; 0.0155 0.5082 0.4994; 0.9837 0.7420 0.2530; 0.9825 0.7402 0.7489; 0.2353 0.0088 0.2486; 0.2350 0.0097 0.7497; 0.2639 0.2409 0.9974; 0.2663 0.2384 0.4968; 0.2346 0.5082 0.7517; 0.2677 0.7425 0.9982; 0.2642 0.7439 0.5023; 0.5162 0.0091 0.0007; 0.5148 0.0071 0.4977; 0.4864 0.2410 0.2507; 0.4845 0.2393 0.7509; 0.5152 0.5076 0.0000; 0.4862 0.7418 0.2494; 0.7357 0.0108 0.2500; 0.7367 0.0088 0.7521; 0.7655 0.2450 0.0024; 0.7671 0.2406 0.5016; 0.7351 0.5109 0.2493; 0.7340 0.5078 0.7499; 0.7663 0.7415 0.9982; 0.7641 0.7415 0.4996", "Ta": "0.2331 0.5101 0.2487; 0.4848 0.7418 0.7496", "O": "0.1378 0.1524 0.1314; 0.1178 0.1429 0.3765; 0.1342 0.1427 0.6242; 0.1252 0.1524 0.8705; 0.0706 0.4178 0.1876; 0.1893 0.4125 0.4197; 0.0699 0.4089 0.6777; 0.1852 0.4130 0.9318; 0.1421 0.6401 0.1291; 0.1157 0.6414 0.3741; 0.1356 0.6418 0.6248; 0.1153 0.6430 0.8765; 0.0735 0.9052 0.1940; 0.1866 0.9102 0.4351; 0.0694 0.9072 0.6802; 0.1933 0.9058 0.9248; 0.3839 0.1133 0.1246; 0.3672 0.0954 0.3748; 0.3838 0.1053 0.6248; 0.3682 0.1043 0.8759; 0.3137 0.3545 0.1839; 0.4311 0.3215 0.4258; 0.3207 0.3460 0.6732; 0.4315 0.3406 0.9310; 0.3818 0.6021 0.1284; 0.3533 0.6085 0.3684; 0.3845 0.6185 0.6358; 0.3691 0.6092 0.8751; 0.3237 0.8451 0.1719; 0.4358 0.8348 0.4318; 0.3241 0.8408 0.6848; 0.4418 0.8364 0.9214; 0.6338 0.1443 0.1252; 0.6163 0.1416 0.3745; 0.6343 0.1379 0.6258; 0.6137 0.1445 0.8770; 0.5664 0.4094 0.1809; 0.6927 0.4036 0.4234; 0.5724 0.4045 0.6938; 0.6849 0.4149 0.9358; 0.6324 0.6437 0.1224; 0.6226 0.6511 0.3708; 0.6318 0.6530 0.6335; 0.6107 0.6485 0.8722; 0.5680 0.9101 0.1808; 0.6842 0.9118 0.4335; 0.5630 0.9007 0.6861; 0.6860 0.9134 0.9332; 0.8773 0.1155 0.1334; 0.8679 0.1064 0.3781; 0.8868 0.1049 0.6270; 0.8592 0.1156 0.8716; 0.8233 0.3489 0.1777; 0.9399 0.3374 0.4334; 0.8195 0.3415 0.6791; 0.9380 0.3397 0.9323; 0.8862 0.6106 0.1246; 0.8676 0.6047 0.3756; 0.8827 0.6055 0.6238; 0.8643 0.5988 0.8753; 0.8202 0.8449 0.1761; 0.9332 0.8389 0.4316; 0.8165 0.8424 0.6787; 0.9286 0.8273 0.9217"}}, "run_times": ["one phase's search with PET-MAD, and its r²SCAN+rVV10 relaxations in our DFT code, 20 runs (96 atoms): 140 to 691 s each on 8 vCPUs (AMD EPYC, Intel Xeon).", "tighter r²SCAN+rVV10 relaxations of the phases in our DFT code, 12 runs (96 atoms): 48 to 115 s each on 8 vCPUs (AMD EPYC, Intel Xeon).", "r²SCAN+rVV10 single points in our DFT code, with a search for lower electronic states and Bader charges (96 atoms): 1,090 s on 8 vCPUs (AMD EPYC).", "the phases, bands and saddle relaxed again in r²SCAN, in our DFT code, with steps from PET-MAD (96 atoms): 1,231 s on 8 vCPUs (AMD EPYC).", "tighter r²SCAN relaxations of the phases in our DFT code (96 atoms): 340 s on 8 vCPUs (AMD EPYC 9755).", "r²SCAN single points in our DFT code, with a search for lower electronic states (96 atoms): 888 s on 8 vCPUs (AMD EPYC 9755).", "the phases, bands and saddle relaxed again in PBEsol, in our DFT code, with steps from PET-MAD (96 atoms): 957 s on 8 vCPUs (AMD EPYC).", "tighter PBEsol relaxations of the phases in our DFT code (96 atoms): 130 s on 8 vCPUs (AMD EPYC).", "PBEsol single points in our DFT code, with a search for lower electronic states (96 atoms): 667 s on 8 vCPUs (AMD EPYC 9755).", "the phases, bands and saddle relaxed again in LDA, in our DFT code, with steps from PET-MAD (96 atoms): 1,096 s on 8 vCPUs (AMD EPYC).", "tighter LDA relaxations of the phases in our DFT code (96 atoms): 191 s on 8 vCPUs (AMD EPYC 9755).", "LDA single points in our DFT code, with a search for lower electronic states (96 atoms): 551 s on 8 vCPUs (AMD EPYC 9755).", "HSE06 single points in our DFT code, with a search for lower electronic states (96 atoms): 63 s on one H100.", "r²SCAN+rVV10 single points in our DFT code, with a search for lower electronic states, 2 runs (96 atoms): 97 to 119 s each on 16 vCPUs (AMD EPYC)."]}